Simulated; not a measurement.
{"material": "amorphous SiO₂/largely crystalline HfO₂ with an oxide layer of 75% Ag and 25% Be", "family": "dipole layers between amorphous silica and largely crystalline hafnia", "design": {"dopant": "Be", "codopant": "Ag", "share": 75}, "added_cations_1e14_per_cm2": {"Ag": 5.44, "Be": 1.81}, "method": "Learned potentials made this structure. NEP89 quenched the two films, and PET-MAD relaxed them, and then, with every mass set to 25 u, melted the middle of the stack at 5000 K, held it at 3200 K for 4.5 ps, cooled it to 1400 K in 9 ps and then to 100 K, and relaxed it. r²SCAN at 500 eV (PAW, Γ point, dipole correction) then relaxed it for up to 12 steps, towards 0.12 eV/Å. Atoms tagged 0 stayed where the potentials put them, and those tagged 2 moved as one body. The undoped stacks' and crystalline oxides' values were calculated beforehand in the DFT code, with the same PAW files. A threshold shift is the vacuum step of a blank, which is the same stack with a layer of HfO₂, less this stack's.", "check_against_measurements": "This method missed its check: for six elements, differences between mean shifts were 0.32 V off, where 0.25 was allowed and predicting no change gives 0.44. That supports a large change's direction, and not its size. The other quantities are unchecked. No measured shift was compared for Ag. No measured shift was compared for Be.", "limits": "There is no silicon channel, gate metal or fixed charge, and the layer was put at the interface by hand. The potentials have no explicit long-range electrostatics. PET-MAD's energies favour large dipoles more than r²SCAN's do, so it probably exaggerates differences between layers. The slab's free faces can set its gap. The melt's height is fixed by an assumed volume for each oxide, which the added thickness mostly repeats.", "note": "This is one small glass. Its step scatters from glass to glass by 0.6 to 1.2 V, depending on the layer, so only the mean of many is a prediction. A state's shares are as the DFT code divides it among the atoms, and another division would give other shares.", "zero_of_the_shifts": "The blank only adds HfO₂ to HfO₂, which should shift nothing, yet its vacuum step lies 0.26 ± 0.05 V from that of the stack with no layer, for an unknown cause. So the zero of these shifts is unsure by about that much, and those from the blank were mostly more negative than the measured ones.", "threshold_shift_of_all_cells_V": {"mean": -0.872, "standard_error": 0.078, "cells": 122, "mean_from_the_stack_with_no_layer": -0.612}, "r2SCAN": {"vacuum_step_hafnia_less_silica_eV": 0.1, "slab_gap_eV": 2.816, "highest_filled_state_shares": {"O": 0.43, "Si": 0.01, "Hf": 0.01, "Ag": 0.55, "Be": 0.0}, "lowest_empty_state_shares": {"O": 0.48, "Si": 0.06, "Hf": 0.04, "Ag": 0.41, "Be": 0.01}, "threshold_shift_V": -1.562, "largest_force_left_eV_per_angstrom": 0.071, "dopants": {"Ag": {"effective_coordination_number": 2.53, "oxygen_bond_angstrom": 2.205, "share_of_its_oxygens_on_Si": 0.5, "share_of_its_oxygens_on_Hf": 0.64}, "Be": {"effective_coordination_number": 2.94, "oxygen_bond_angstrom": 1.558, "share_of_its_oxygens_on_Si": 0.33, "share_of_its_oxygens_on_Hf": 0.83}}, "Si_O_Si_bridges": 44, "oxygens_on_one_Si": 8, "O_O_bonds": 0}, "structure_from_the_learned_potentials": {"cell_angstrom": [10.5, 10.5, 28.0], "elements": "O Si O O O O O O O O O O O Si Si Si O O Si Si O O O O Si Si O Si Si O Si O Si O O O O Si O Si Si O O O Si O O O O O Si O O O O O O O Si O Si O Si O O Si Si Si Si O O O Hf O O Hf Hf O O O O O O O O O O O O Hf O O O Hf O Hf O O O O O O Hf O Hf O O Hf Hf Hf O O Hf O O O Hf Hf O O O O Hf O Hf Hf O Hf O Hf O Hf O O Hf Hf O O O Hf O O O Hf O O Ag Be O O Ag O Ag Ag Be Ag Ag", "tags": "0110011100010000110011011111000110010011100000101001011000011110001100111112112222211121222111121121222111221121222211221121212211222112221112121111111111111", "positions_angstrom": [[9.02, 7.674, 5.964], [8.435, 7.888, 12.047], [3.322, 7.83, 10.596], [6.569, 7.898, 8.574], [5.704, 0.952, 7.616], [3.715, 8.18, 13.152], [7.536, 6.529, 12.292], [1.93, 4.488, 10.843], [7.184, 9.766, 6.026], [5.627, 4.313, 5.398], [6.888, 3.154, 7.283], [1.824, 1.652, 12.875], [9.786, 10.264, 5.924], [10.114, 6.482, 6.302], [3.222, 9.884, 6.244], [6.782, 3.162, 5.654], [9.786, 7.843, 12.905], [1.959, 6.183, 16.921], [4.653, 4.762, 6.664], [9.652, 3.538, 5.938], [5.752, 6.075, 10.36], [1.66, 9.405, 9.515], [3.261, 10.345, 7.796], [5.716, 2.67, 9.679], [6.209, 5.668, 11.889], [1.95, 7.806, 9.678], [2.463, 1.465, 10.002], [0.294, 7.848, 14.189], [9.175, 4.836, 8.56], [6.327, 1.685, 5.164], [5.993, 0.391, 6.092], [7.252, 10.153, 9.932], [3.851, 8.883, 11.71], [0.166, 2.249, 5.797], [3.303, 5.57, 6.239], [10.445, 5.234, 12.403], [5.41, 5.811, 7.63], [2.508, 6.942, 6.656], [5.381, 9.31, 11.453], [5.68, 2.587, 11.323], [7.789, 8.784, 9.256], [2.224, 7.022, 8.249], [3.272, 8.268, 6.164], [9.987, 6.098, 7.894], [8.67, 9.215, 6.454], [1.891, 0.118, 5.623], [8.569, 7.943, 10.41], [4.352, 3.371, 7.5], [6.542, 1.282, 11.835], [10.084, 5.055, 5.492], [0.534, 0.724, 6.326], [9.924, 4.556, 9.938], [1.067, 7.062, 5.945], [3.06, 10.261, 11.774], [6.248, 4.012, 11.9], [8.748, 9.251, 8.076], [8.274, 3.358, 5.083], [9.363, 3.619, 7.522], [5.638, 2.512, 8.089], [4.152, 2.307, 11.773], [6.722, 10.201, 11.46], [5.181, 6.092, 13.12], [0.529, 5.298, 10.918], [4.597, 10.316, 5.524], [0.81, 0.624, 7.956], [6.348, 6.304, 8.829], [2.819, 1.353, 11.662], [4.767, 7.387, 14.099], [2.168, 0.381, 8.846], [7.698, 5.417, 8.824], [7.74, 9.354, 12.414], [0.845, 6.882, 10.434], [0.158, 7.724, 17.483], [9.991, 7.323, 15.519], [1.502, 0.673, 16.821], [1.956, 0.78, 22.485], [1.872, 10.255, 18.726], [0.002, 6.08, 18.594], [3.705, 7.179, 22.916], [3.705, 9.986, 22.857], [7.204, 9.988, 22.865], [7.207, 1.929, 22.915], [3.706, 4.737, 22.862], [5.377, 0.894, 17.156], [7.107, 0.939, 18.894], [5.186, 8.905, 17.086], [8.946, 4.783, 20.909], [6.907, 1.156, 15.251], [8.954, 7.505, 21.101], [8.955, 0.783, 22.487], [5.454, 10.031, 20.903], [5.774, 3.65, 17.136], [3.917, 6.865, 15.425], [5.446, 10.177, 18.816], [0.249, 8.847, 19.256], [1.956, 6.031, 22.489], [3.923, 6.015, 18.596], [5.904, 8.411, 14.585], [8.944, 10.032, 20.903], [0.805, 9.391, 14.39], [7.203, 4.739, 22.87], [5.454, 4.783, 20.908], [5.457, 0.782, 22.489], [3.703, 8.838, 19.22], [5.613, 4.748, 18.725], [7.224, 5.937, 18.33], [3.705, 1.927, 22.915], [0.206, 3.368, 21.389], [0.172, 2.211, 17.404], [1.964, 4.841, 18.656], [1.953, 4.779, 20.907], [0.211, 0.907, 19.002], [3.707, 8.617, 21.386], [1.956, 2.252, 21.097], [5.456, 7.504, 21.104], [1.953, 10.028, 20.902], [3.647, 7.641, 17.517], [8.86, 4.814, 18.779], [0.203, 9.987, 22.855], [0.206, 7.179, 22.915], [3.693, 0.294, 14.82], [8.938, 1.127, 17.216], [0.206, 8.616, 21.385], [3.489, 0.96, 18.856], [7.206, 3.372, 21.392], [5.45, 10.294, 15.468], [7.207, 7.181, 22.917], [3.706, 3.368, 21.389], [0.201, 3.623, 19.169], [7.055, 2.088, 17.191], [0.207, 1.928, 22.914], [8.954, 6.033, 22.492], [5.458, 2.255, 21.103], [7.265, 3.546, 19.295], [8.844, 10.237, 18.787], [5.457, 6.032, 22.493], [8.956, 2.256, 21.101], [0.204, 4.737, 22.86], [7.107, 8.979, 19.282], [1.718, 0.6, 14.773], [3.744, 3.604, 19.279], [1.956, 7.502, 21.099], [1.564, 6.816, 14.199], [7.205, 8.622, 21.389], [2.11, 3.191, 17.54], [0.395, 2.192, 15.182], [9.45, 5.193, 15.587], [2.368, 6.445, 15.429], [9.038, 8.866, 17.363], [1.954, 8.701, 17.288], [2.984, 4.008, 9.154], [8.987, 3.68, 17.086], [8.871, 1.635, 14.58], [0.275, 3.643, 13.645], [3.257, 2.413, 18.396], [7.238, 7.599, 16.828], [2.723, 5.548, 12.627]]}, "structure_after_r2SCAN": {"cell_angstrom": [10.5, 10.5, 28.0], "elements": "O Si O O O O O O O O O O O Si Si Si O O Si Si O O O O Si Si O Si Si O Si O Si O O O O Si O Si Si O O O Si O O O O O Si O O O O O O O Si O Si O Si O O Si Si Si Si O O O Hf O O Hf Hf O O O O O O O O O O O O Hf O O O Hf O Hf O O O O O O Hf O Hf O O Hf Hf Hf O O Hf O O O Hf Hf O O O O Hf O Hf Hf O Hf O Hf O Hf O O Hf Hf O O O Hf O O O Hf O O Ag Be O O Ag O Ag Ag Be Ag Ag", "tags": "0110011100010000110011011111000110010011100000101001011000011110001100111112112222211121222111121121222111221121222211221121212211222112221112121111111111111", "positions_angstrom": [[9.02, 7.674, 5.964], [8.421, 7.905, 11.987], [3.338, 7.856, 10.529], [6.569, 7.898, 8.574], [5.704, 0.952, 7.616], [3.683, 8.223, 13.065], [7.523, 6.552, 12.273], [1.921, 4.515, 10.814], [7.184, 9.766, 6.026], [5.627, 4.313, 5.398], [6.888, 3.154, 7.283], [1.745, 1.673, 12.711], [9.786, 10.264, 5.924], [10.114, 6.482, 6.302], [3.222, 9.884, 6.244], [6.782, 3.162, 5.654], [9.834, 7.868, 12.702], [1.854, 6.15, 16.705], [4.653, 4.762, 6.664], [9.652, 3.538, 5.938], [5.734, 6.063, 10.336], [1.643, 9.418, 9.509], [3.261, 10.345, 7.796], [5.719, 2.688, 9.67], [6.21, 5.679, 11.861], [1.945, 7.82, 9.663], [2.477, 1.523, 9.93], [0.305, 7.84, 14.003], [9.175, 4.836, 8.56], [6.327, 1.685, 5.164], [5.993, 0.391, 6.092], [7.249, 10.188, 9.892], [3.874, 8.912, 11.632], [0.166, 2.249, 5.797], [3.303, 5.57, 6.239], [10.391, 5.285, 12.351], [5.41, 5.811, 7.63], [2.508, 6.942, 6.656], [5.428, 9.255, 11.394], [5.676, 2.613, 11.314], [7.766, 8.804, 9.238], [2.224, 7.022, 8.249], [3.272, 8.268, 6.164], [9.987, 6.098, 7.894], [8.67, 9.215, 6.454], [1.891, 0.118, 5.623], [8.53, 7.931, 10.359], [4.352, 3.371, 7.5], [6.497, 1.281, 11.806], [10.084, 5.055, 5.492], [0.534, 0.724, 6.326], [9.939, 4.545, 9.918], [1.067, 7.062, 5.945], [3.159, 10.331, 11.636], [6.273, 4.024, 11.884], [8.748, 9.251, 8.076], [8.274, 3.358, 5.083], [9.363, 3.619, 7.522], [5.638, 2.512, 8.089], [4.134, 2.389, 11.738], [6.725, 10.21, 11.422], [5.143, 6.11, 13.037], [0.518, 5.326, 10.894], [4.597, 10.316, 5.524], [0.81, 0.624, 7.956], [6.348, 6.304, 8.829], [2.826, 1.407, 11.584], [4.734, 7.416, 14.0], [2.168, 0.381, 8.846], [7.698, 5.417, 8.824], [7.764, 9.384, 12.364], [0.837, 6.899, 10.401], [0.028, 7.705, 17.246], [9.937, 7.313, 15.278], [1.383, 0.669, 16.605], [1.809, 0.764, 22.214], [1.726, 10.237, 18.482], [-0.134, 6.055, 18.343], [3.558, 7.163, 22.646], [3.558, 9.97, 22.587], [7.057, 9.972, 22.595], [7.06, 1.913, 22.645], [3.558, 4.72, 22.592], [5.236, 0.976, 16.926], [6.974, 0.936, 18.648], [5.006, 8.976, 16.857], [8.798, 4.767, 20.638], [6.774, 1.223, 15.013], [8.807, 7.488, 20.831], [8.808, 0.766, 22.217], [5.307, 10.015, 20.633], [5.665, 3.722, 16.836], [3.87, 6.848, 15.281], [5.302, 10.217, 18.568], [0.114, 8.823, 18.995], [1.809, 6.015, 22.219], [3.798, 6.022, 18.378], [5.872, 8.445, 14.452], [8.797, 10.016, 20.633], [0.811, 9.376, 14.196], [7.056, 4.722, 22.6], [5.307, 4.766, 20.638], [5.31, 0.765, 22.218], [3.552, 8.842, 18.985], [5.479, 4.765, 18.455], [7.105, 5.948, 18.115], [3.558, 1.911, 22.645], [0.059, 3.351, 21.119], [0.021, 2.195, 17.176], [1.839, 4.816, 18.397], [1.806, 4.762, 20.636], [0.063, 0.885, 18.756], [3.56, 8.6, 21.116], [1.809, 2.236, 20.827], [5.308, 7.488, 20.833], [1.806, 10.011, 20.632], [3.526, 7.657, 17.319], [8.726, 4.81, 18.527], [0.056, 9.97, 22.584], [0.059, 7.163, 22.645], [3.597, 0.368, 14.581], [8.793, 1.12, 16.959], [0.059, 8.6, 21.115], [3.342, 0.954, 18.608], [7.058, 3.356, 21.122], [5.333, 10.374, 15.267], [7.06, 7.164, 22.647], [3.559, 3.352, 21.118], [0.053, 3.6, 18.897], [6.938, 2.15, 16.983], [0.06, 1.911, 22.644], [8.807, 6.017, 22.222], [5.311, 2.238, 20.833], [7.116, 3.521, 19.007], [8.692, 10.22, 18.515], [5.309, 6.016, 22.223], [8.808, 2.24, 20.831], [0.057, 4.721, 22.59], [6.953, 8.969, 18.999], [1.622, 0.62, 14.594], [3.616, 3.586, 18.998], [1.808, 7.485, 20.829], [1.566, 6.807, 14.011], [7.058, 8.605, 21.119], [1.975, 3.175, 17.277], [0.264, 2.171, 14.979], [9.204, 5.247, 15.347], [2.323, 6.418, 15.256], [8.912, 8.847, 17.096], [1.824, 8.678, 17.035], [2.938, 4.02, 9.113], [8.833, 3.673, 16.828], [8.747, 1.596, 14.319], [0.147, 3.676, 13.548], [3.123, 2.401, 18.12], [7.07, 7.606, 16.614], [2.781, 5.456, 12.604]]}, "run_times": ["melt and quench of 2 cells with the learned potential PET-MAD, 64 runs (157 atoms): 2,013 to 5,368 s each on 4 vCPUs (AMD EPYC, Intel Xeon).", "r²SCAN relaxation, 124 runs (157 atoms): 107 to 749 s each on 16 vCPUs (AMD EPYC, Intel Xeon).", "HSE06 single point, 4 runs (157 atoms): 592 to 692 s each on 16 vCPUs (AMD EPYC)."]}